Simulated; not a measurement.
{"formula": "Sc2Se3", "space_group": "P-1", "property": "spin–orbit splittings at the band edges", "method": {"name": "r²SCAN with spin–orbit coupling", "program": "dft", "known_error": "In our tests on 11 semiconductors with no atom heavier than tellurium, r²SCAN's split-off energies were typically 5% under the measured ones (in Carrier and Wei, arXiv:cond-mat/0403409), while its gaps are usually too narrow, and its spin splittings have had only one test against measurement (Sakano et al., arXiv:1205.3005)."}, "notes": ["The bands, and so the gap, were made self-consistent with spin–orbit coupling, with no atom moved.", "The crystal has an inversion, which with time reversal keeps every level twofold, so no band's spins are split.", "Coordinates of k are in the reciprocal axes of the conventional cell.", "The remaining notes are on the crystal's structure and ground state.", "The gap in r²SCAN is typically 20 to 30% too narrow, by our tests."], "caution": "The crystal's structure or ground state is in some doubt; see the notes after the results.", "structure": {"cell": {"a": 6.676, "b": 6.679, "c": 12.823, "alpha": 94.93, "beta": 94.99, "gamma": 120.01}, "sites": [["Sc", "1a", 0, 0, 0], ["Sc", "1h", 0.5, 0.5, 0.5], ["Sc", "2i", 0.0821, 0.7482, 0.2461], ["Sc", "2i", 0.172, 0.8389, 0.5165], ["Sc", "2i", 0.3324, 0.6661, 0], ["Se", "2i", 0.0407, 0.3794, 0.1235], ["Se", "2i", 0.1358, 0.1169, 0.3785], ["Se", "2i", 0.198, 0.5216, 0.6213], ["Se", "2i", 0.2875, 0.2924, 0.8784], ["Se", "2i", 0.3688, 0.0352, 0.1216], ["Se", "2i", 0.441, 0.7837, 0.3787]], "relaxed_in": "r²SCAN", "starting_structure": "a guess, made by putting other elements into another crystal's structure, and relaxing or resizing it with learned potentials"}, "values": {"r²SCAN_gap_without_the_coupling_eV": 1.15, "r²SCAN_gap_with_the_coupling_eV": 1.01, "valence_top_at": "Γ", "conduction_bottom_at": "zone-boundary point k = (0.5, 0, −0.5)", "valence_spin_splitting_meV": 0, "valence_spin_splitting_coefficient_α_eV_Å": 0, "conduction_spin_splitting_meV": 0, "conduction_spin_splitting_coefficient_α_eV_Å": 0}, "measured": ["Measured on Sc2Se3 (Fddd): band gap 2.13 eV."], "ground_state": {"method": "r²SCAN", "program": "dft", "energy_above_hull_meV_per_atom": 9, "magnetic_order": "none"}, "notes_on_the_results": {"notes": ["Without the coupling, the valence edge at Γ has three levels within 87 meV. With it, the second pair of levels there lies 54 meV lower than the first, and the third 441 meV lower. The closest fit to one threefold level has a split-off energy of 408 meV. That doesn't count as a value, since without the coupling another level lies 415 meV lower, and the coupling here may be strong enough to mingle the two.", "Without the coupling, the conduction edge isn't a threefold level that lies clear of the other bands, so it gets no split-off energy.", "The remaining notes are on the crystal's structure and ground state.", "The crystal lies 9 meV per atom above another structure of this formula, one from the Materials Project in space group Fddd."]}, "run_times": {"this_property": ["r²SCAN+SOC single point with band energies (20 atoms, 24 k-points, with a search for the band edges over many further k-points): 35 s on 16 vCPUs (AMD EPYC)."]}}